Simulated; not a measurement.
{"formula": "Ti5Si3", "space_group": "P6_3/mcm", "property": "the elastic constants, and the bulk, shear and Young's moduli", "method": {"name": "small strains, starting from the crystal as relaxed in vdW-DF3-opt2", "program": "VASP 6.6.1", "run_in": "vdW-DF3-opt2", "as_run": ["VASP strained the relaxed crystal, in vdW-DF3-opt2."], "in_general": "The cell is strained slightly along each independent direction, its atoms are relaxed, and the elastic constants are read from the stresses, in the ground state's own method and magnetic order. The moduli are Hill's means for a dense polycrystal at 0 K. They say how a perfect crystal gives at first, and nothing of when it yields or breaks. Our DFT code, VASP or ABINIT gives the forces and stresses, and our own scripts fit the constants to them. Outside our DFT code they also relax the atoms, and they correct VASP's stress for its cutoff."}, "notes": ["VASP strained the relaxed crystal, in vdW-DF3-opt2."], "structure": {"cell": {"a": 7.434, "c": 5.092}, "sites": [["Ti", "4d", "1/3", "2/3", 0], ["Ti", "6g", 0.2494, 0, 0.25], ["Si", "6g", 0.6081, 0, 0.25]], "relaxed_in": "vdW-DF3-opt2", "starting_structure": "a measured one from the Crystallography Open Database"}, "values": {"bulk_modulus_in_GPa": 145, "shear_modulus_in_GPa": 95, "Young's_modulus_in_GPa": 234}, "notes_on_the_results": {"notes": ["Elastic constants in GPa (atoms relaxed under strains of about 2%, x along a and y in the plane of a and b): C₁₁ = 287, C₁₂ = 116, C₁₃ = 56.9, C₃₃ = 275, C₄₄ = 93.6.", "A polycrystal, by Hill's mean: bulk modulus 145 GPa, shear modulus 95.0 GPa, Young's modulus 234 GPa, Poisson's ratio 0.23."]}, "run_times": {"this_calculation": ["The learned potential PET-OMat, finite-difference Hessian to precondition DFT's relaxation, 4 runs (16 atoms): 9 to 10 s each on 4 vCPUs (AMD EPYC), summing to 37 s.", "VASP, vdW-DF3-opt2 relaxation in a fixed cell for the elastic constants, 4 runs (16 atoms, 704 k-points, 3 steps): 6.2 to 27 min each on 32 vCPUs, summing to 60 min.", "Together these used 32 vCPU-hours."]}}